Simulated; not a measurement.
{"property": "capture of carriers at a defect's level", "host": "α-Al₂O₃", "formula": "Al2O3", "space_group": "R-3c", "defect": "Cl on a site of O next to Si on a site of Al", "symbol": "Cl_O–Si_Al", "level": "(+2/+1)", "method": "Every value is calculated by DFT, and not measured, in our plane-wave PAW DFT code. Each is under its method's name: the screened hybrid HSE06; DD-r²SCAN, which is r²SCAN with a share of 1/ε∞ = 0.322 of unscreened exact exchange; the middle-range hybrid HISS; or plain r²SCAN, whose gap is too narrow. The cell has 190 sites, on r²SCAN's lattice, with one mean-value k-point and smooth cutoffs centred on 510 eV (HSE06 and HISS) and 540 eV (DD-r²SCAN and r²SCAN). Each charge's start came from a search of many sites, shapes and spins in r²SCAN and HSE06, on an earlier build. HSE06 relaxed those starts. To find two states that a downhill path joins, one charge's structure is then given the other charge and relaxed. Each method relaxed both states at those spins, and followed each along the line through the minima, with closed shells kept unpolarised. Lower electronic states were searched for at both minima's structures, and not at the other points. The points take a looser SCF tolerance than the default, which moved a test's energy by under 0.2 meV. Where the carrier leaves its orbital on the defect, the difference of the two curves is extended as a straight line. Levels have Kumagai and Oba's correction (Phys. Rev. B 89, 195205), and count from that method's own band edges. The ions beyond the cell are added, as a second vibration that a point charge displaces, to the relaxation energies, Huang–Rhys factors, light, barriers and cross-sections. Cross-sections follow Alkauskas, Yan and Van de Walle (Phys. Rev. B 90, 075202), on each method's anharmonic curves. All take HSE06's electron–phonon coupling with the bands within 26 meV of the edge, uncorrected for the cell's charge, and a point charge's Sommerfeld factor at HSE06's harmonic mean mass. That analysis is by our own code. There is no spin–orbit coupling, dispersion term, vibrational entropy or narrowing of the gap by vibrations.", "lab_check": {"result": "This kind missed most of the marks that were set before it was compared with measurements. Only its levels passed. The figures are HSE06's, mostly for Si, Ge and GaN, and no gate oxide or silicon nitride was checked.", "levels": "Passed in HSE06 and DD-r²SCAN, and missed in the other two. 55 of 57 were found, and missed by 0.13 eV on average (10% of the gap), and by up to 0.67. DD-r²SCAN's missed by 0.13, HISS's by 0.18 and r²SCAN's by 0.28. Differences within a host missed by 0.14 eV, which is 90% of their mean size, though those over 0.2 eV had the right sign in 93% of pairs. The only three in oxides (Ga₂O₃ and ZnO) were all about 0.4 eV too shallow (34 to 71% of their depth). HSE06's gaps of GaN and AlN are 8% too narrow, and the other hybrids' 5 to 16% too wide. Oxides' gaps may be further off.", "relaxation_energies": "Missed. 20 were too large by 0.17 eV on average (53% of the measured mean), as an offset and not a factor, and the other hybrids' were larger still. In GaN about 0.07 eV of that comes from how the measured ones are defined. Changes within a host were good to 28%, and those over 0.1 eV had the right sign in 96% of pairs. Ten phonon energies were 37% too low, largely as they leave out the ions beyond the cell.", "light": "Missed. All 16 energies were too low, by 0.45 eV on average (17%; DD-r²SCAN's missed by 12% and HISS's by 11%) and by up to 1.3 in ZnO, though changes over 0.2 eV within a host all had the right sign. Ten widths in GaN were within 11% on average, but their order was unreliable.", "cross_sections": "Missed badly. 30 of 44 got a value. The 16 that release under three times their relaxation energy were off by a median factor of 10, and by up to 10⁵. The other 14 were off by a median factor of about 6,000, and by up to 10¹⁰ or more, nearly all too low, as were all 7 at attractive centres.", "barriers": "Missed. The cross-sections' own had a value for only 11, which missed by 0.02 eV on average, or as much as their size. Of the 16 classical barriers on the curves, 8 were under 0.1 eV, and the rest were 0.12 to 2.3 eV. So a high barrier or a small cross-section here doesn't show that the real capture is slow."}, "known_error": "A random sample, of 69 levels of 25 defects, was repeated in HSE06 in a cell about twice as large, at one k-point. In gaps over 2 eV the levels moved by 0.3% of the gap on average, the relaxation energies by 1.5% of their mean and the barriers by 5% of theirs. In narrower gaps those were 1.3%, 7% and 27%, the last mostly in a few cases. Cross-sections typically moved under twofold, but at worst by over 10⁵ (in Ge). By the later, fuller set of those repeats, about one in nine distances between the minima, and one in seven Huang–Rhys factors, moved by 10% or more. Searching 26 crossings in all coordinates changed their barriers by about 20% of their mean, and lowered 5 by over 0.1 eV. In a small cell, VASP's HSE06 repeated 172 sums of the two relaxation energies to 0.3% of their mean in the wider gaps, and to 0.5% in the narrower. In one more it ended in another electronic state, and was 55% higher. A barrier that rests on an extended curve is rough. Searching 61 defects again, with three times the random moves, found a lower state at 7 of their 183 stable charges (4%).", "definitions": "Q is the mass-weighted distance along the straight line from the higher charge's minimum (x = 0) to the lower's (x = 1). A charge's relaxation energy is its energy at the other's structure above its own minimum. Its phonon energy is from the cell's curvature along Q about that minimum, and its Huang–Rhys factor counts the phonons in its relaxation. A barrier on the curves is the least classical energy at which the two states meet, with the carrier at its band's edge. Tunnelling or a crossing off the line can make a real activation energy far lower, and a repulsive centre's field adds to it. Marcus's is (released − λ)²/4λ, for the mean relaxation energy λ, where the two are within twofold. A capture is inverted if it releases more than the final charge's relaxation energy. Light's energies are vertical ones, between the level and that band's edge. They're given where they lie in the gap and both charges keep the carrier on the defect, and don't show that it glows. A width is at half height, for a Gaussian. It takes one vibration along the line for all those in the cell, and so is narrower than they would give wherever soft and stiff ones both take part. A cross-section is for direct capture by many phonons alone, into one final structure, and is the coefficient over √(3kT/m), with the density-of-states mass. It leaves out capture through excited or hydrogen-like states, other vibrations, Auger capture and light, so a real one can be far larger. The carrier is taken to be in its band, though many oxides trap holes by themselves. A host's atom between the sites, with an empty site beside it, has sometimes just swung aside by about 1 Å, with its bonds whole. A small v is a vacancy.", "notes_with_values_in_HSE06_unless_they_name_another_method": ["Some of these results are doubtful; see the notes after them."], "band_gap_eV": {"HSE06": 8.11, "DD-r²SCAN": 10.15, "HISS": 9.45, "r²SCAN": 7.15}, "level_above_valence_band_eV": {"HSE06": 6.64, "DD-r²SCAN": 7.68, "HISS": 7.37, "r²SCAN": 5.74}, "distance_between_the_minima_u½Å": {"HSE06": 2.91, "DD-r²SCAN": 3.19, "HISS": 3.13, "r²SCAN": 2.88}, "longest_move_of_an_atom_Å": {"HSE06": 0.31, "DD-r²SCAN": 0.34, "HISS": 0.34, "r²SCAN": 0.3}, "part_of_each_relaxation_energy_from_ions_beyond_the_cell_eV": 0.39, "states": [{"charge": 2, "net_spin_μB": 0, "structure_in_HSE06": "One Cl lies on a 4-fold site of O, with 1 Si at 2.12 Å, 3 Al at 2.15 to 2.29 Å and 8 O at 2.63 to 2.75 Å. One Si lies 0.38 Å from a 6-fold site of Al, with 5 O at 1.68 to 1.89 Å and 1 Cl at 2.12 Å. Those two atoms are 2.12 Å apart. Only an atom's twelve nearest neighbours are counted, and others may be as near as the last.", "relaxation_energy_eV": {"HSE06": 2.15, "DD-r²SCAN": 2.32, "HISS": 2.32, "r²SCAN": 2.08}, "phonon_energy_meV": {"HSE06": 54, "DD-r²SCAN": 53, "HISS": 54, "r²SCAN": 53}, "Huang_Rhys_factor": {"HSE06": 36.0, "DD-r²SCAN": 40.0, "HISS": 39.0, "r²SCAN": 35.0}}, {"charge": 1, "net_spin_μB": 1, "structure_in_HSE06": "One Cl lies on a 4-fold site of O, with 3 Al at 2.12 to 2.25 Å, 1 Si at 2.24 Å and 4 O at 2.66 to 2.74 Å. One Si lies 0.52 Å from a 6-fold site of Al, with 3 O at 1.68 to 1.71 Å and 1 Cl at 2.24 Å. Those two atoms are 2.24 Å apart.", "relaxation_is_a_rough_one_from_an_extended_curve_in": "HSE06 and r²SCAN", "relaxation_energy_eV": {"HSE06": 1.72, "DD-r²SCAN": 1.98, "HISS": 1.93, "r²SCAN": 1.65}, "phonon_energy_meV": {"HSE06": 40, "DD-r²SCAN": 41, "HISS": 41, "r²SCAN": 41}, "Huang_Rhys_factor": {"HSE06": 37.0, "DD-r²SCAN": 43.0, "HISS": 41.0, "r²SCAN": 35.0}}], "electron_capture": {"reaction": "Cl_O–Si_Al(+2) + e⁻ → Cl_O–Si_Al(+1)", "centre": "attractive", "energy_released_eV": {"HSE06": 1.47, "DD-r²SCAN": 2.47, "HISS": 2.07, "r²SCAN": 1.41}, "barrier_rests_on_an_extended_curve_in": "HSE06, DD-r²SCAN, HISS and r²SCAN", "barrier_on_the_curves_eV": {"HSE06": 0.01, "DD-r²SCAN": 0.07, "HISS": 0.01, "r²SCAN": 0.01}, "Marcus's_barrier_eV": {"HSE06": 0.03, "DD-r²SCAN": 0.01, "HISS": 0.0, "r²SCAN": 0.03}, "emitted_light_eV": {"DD-r²SCAN": 0.49, "HISS": 0.14}, "absorbed_light_that_frees_the_carrier_eV": {"HSE06": 3.62, "DD-r²SCAN": 4.79, "HISS": 4.4, "r²SCAN": 3.49}, "doubts_on_the_cross_section": "A value over 1.1e-13 cm² passes what s-wave scattering allows at 300 K, so it only shows that the capture is very fast.", "direct_multiphonon_cross_section_at_300_K_cm²": {"HSE06": 9.1e-13, "DD-r²SCAN": 3.8e-13, "HISS": 1.4e-12, "r²SCAN": 9.1e-13}, "its_range_among_the_hybrids_in_decades": 0.6, "in_HSE06": {"coupling_eV_per_u½Å": 0.084, "coupling_taken_at": "Cl_O–Si_Al(+1)", "Sommerfeld_factor_at_300_K": 20.0, "coefficient_at_300_K_cm³_per_s": 1.7e-05, "cross_section_cm²": {"150 K": 1.9e-12, "450 K": 5.7e-13}, "its_activation_energy_near_300_K_eV": -0.03}}, "hole_capture": {"reaction": "Cl_O–Si_Al(+1) + h⁺ → Cl_O–Si_Al(+2)", "centre": "repulsive", "energy_released_eV": {"HSE06": 6.64, "DD-r²SCAN": 7.68, "HISS": 7.37, "r²SCAN": 5.74}, "barrier_on_the_curves_eV": {"HSE06": "over 2.5", "DD-r²SCAN": "over 2.5", "HISS": "over 2.5", "r²SCAN": "over 2.5"}, "Marcus's_barrier_eV": {"HSE06": "over 2.5", "DD-r²SCAN": "over 2.5", "HISS": "over 2.5", "r²SCAN": 2.01}, "emitted_light_eV": {"HSE06": 4.5, "DD-r²SCAN": 5.36, "HISS": 5.05, "r²SCAN": 3.66}, "its_width_at_0_K_eV": {"HSE06": 0.72, "DD-r²SCAN": 0.72, "HISS": 0.72, "r²SCAN": 0.71}, "absorbed_light_that_frees_the_carrier_eV": {"DD-r²SCAN": 9.66, "HISS": 9.3}, "doubts_on_the_cross_section": "In HSE06 the capture releases over three times its relaxation energy, where one vibration gives far too little, and other routes usually take over.", "direct_multiphonon_cross_section_at_300_K_cm²": {"HSE06": "under 1e-24", "DD-r²SCAN": "under 1e-24", "HISS": "under 1e-24", "r²SCAN": "under 1e-24"}, "in_HSE06": {"coupling_eV_per_u½Å": 0.051, "coupling_taken_at": "Cl_O–Si_Al(+1)", "Sommerfeld_factor_at_300_K": 0.0013}}, "agreement_between_methods": {"the_level_lies": {"in the gap's upper half": "HSE06, DD-r²SCAN, HISS and r²SCAN"}, "the_lower_barrier_on_the_curves_is": {"the electron's": "HSE06, DD-r²SCAN, HISS and r²SCAN"}, "the_electron's_capture_is": {"not inverted": "HSE06 and r²SCAN", "inverted": "DD-r²SCAN and HISS"}, "the_hole's_capture_is": {"inverted": "HSE06, DD-r²SCAN, HISS and r²SCAN"}, "range_of_λ_among_the_hybrids_as_percent_of_its_mean": 11}, "atoms_in_HSE06": {"orbital_that_takes_the_carrier": "By Löwdin's projections at x = 0.5 and one k-point, which can make like atoms differ, it has 51% on Si1 (mostly s), 8% on Cl1 (mostly p), 6% on O4 (mostly p) and 6% on O5 (mostly p), and 2% on the half of the atoms that is furthest from the defect.", "bonds_and_near_distances_that_change_most_Å_from_+2_to_+1": ["O5–Si1 1.890 → 2.414", "O4–Si1 1.856 → 2.324", "Al2–O5 1.948 → 1.807", "Al4–O4 1.968 → 1.828", "O3–Al5 2.095 → 1.964", "Cl1–Si1 2.119 → 2.242"], "columns": "atom | place at x = 0, in Å from the defect's middle | move to x = 1, in Å | moments at x = 0 and 1, in μB | Bader charges likewise", "nearest_atoms": ["Cl1 | 0.92 0.00 0.53 | 0.03 0.00 -0.03 | 0.00 0.16 | -0.92 -0.96", "Si1 | -0.92 0.00 -0.53 | -0.22 0.02 0.21 | 0.00 0.40 | 3.29 2.58", "O1 | -2.16 -0.05 -1.66 | -0.08 0.00 0.06 | 0.00 0.06 | -1.72 -1.74", "O2 | -1.42 1.36 0.41 | -0.07 0.07 0.10 | 0.00 0.04 | -1.70 -1.73", "O3 | -1.52 -1.32 0.43 | -0.11 -0.06 0.10 | 0.00 0.04 | -1.70 -1.73", "O4 | -0.01 1.19 -1.63 | 0.10 0.16 -0.15 | 0.00 0.07 | -1.70 -1.68", "O5 | 0.03 -1.24 -1.61 | 0.15 -0.13 -0.18 | 0.00 0.07 | -1.70 -1.68", "Al1 | 1.88 1.63 1.55 | 0.00 -0.03 -0.02 | 0.00 0.02 | 2.58 2.57", "Al2 | 1.81 -1.52 -0.88 | -0.04 0.01 -0.07 | 0.00 0.01 | 2.58 2.58", "Al3 | 1.85 -1.48 2.01 | 0.00 0.03 -0.04 | 0.00 0.01 | 2.58 2.58", "Al4 | 1.76 1.34 -2.48 | 0.01 0.03 -0.01 | 0.00 0.01 | 2.59 2.59", "Al5 | -3.04 -1.38 1.88 | -0.01 -0.01 0.02 | 0.00 0.00 | 2.59 2.59"]}, "curves_in_HSE06": {"columns": "x | Q in u½Å | the cell's energy in eV above its own minimum, of Cl_O–Si_Al(+2) | of Cl_O–Si_Al(+1). Brackets mark a point that the curve leaves out, as one charge's electrons are changing their state there or before it, and a dash one that wasn't obtained.", "points": ["-0.73 | -2.12 | 2.658 | (3.891)", "-0.57 | -1.67 | 1.448 | (2.690)", "-0.41 | -1.19 | 0.641 | (1.887)", "-0.25 | -0.72 | 0.210 | (1.451)", "0.00 | 0.00 | 0.000 | (1.131)", "0.25 | 0.73 | 0.155 | 0.773", "0.50 | 1.45 | 0.541 | 0.377", "0.75 | 2.18 | 1.084 | 0.099", "1.00 | 2.91 | 1.751 | 0.000", "1.30 | 3.78 | 2.700 | 0.151", "1.60 | 4.64 | 3.797 | 0.604", "1.90 | 5.54 | 5.127 | 1.401", "2.23 | 6.48 | 6.759 | 2.599"]}, "host_crystal": {"primitive_cell_Å": ["-4.7596 0.0000 0.0000", "2.3798 -4.1219 0.0000", "-2.3798 1.3740 4.3321"], "supercell_matrix": [[-2, -3, -1], [0, 2, -1], [3, 0, -1]], "nearest_image_Å": 12.7, "means_over_directions_in_r²SCAN": {"optical_permittivity": 3.1, "static_permittivity": 10.1, "mean_longitudinal_optical_phonon_meV": 108}, "masses_of_one_band_and_valley_in_HSE06": {"electron": {"density_of_states": 0.38, "harmonic_mean": 0.38}, "hole": {"density_of_states": 2.1, "harmonic_mean": 0.9}}}, "notes_on_the_results": {"notes_with_values_in_HSE06_unless_they_name_another_method": ["This Cl_O–Si_Al(+1) lies 0.08 eV above the lowest that was found at that charge, and so is metastable. The level between the two charges' lowest states is at 6.56 eV from the valence band's edge.", "Cl_O–Si_Al(+1) is never the lowest charge (a negative U), by at least 0.48 eV: +2 and 0 are equal at 6.08 eV from the valence band's edge.", "In the search for starts this pair at +2 lay above its separated parts at every Fermi level, so there it isn't bound, and would last only while they can't move."]}, "run_times": ["HSE06 relaxation and search for lower electronic states in our DFT code, 4 runs (190 atoms): 17 to 29 s each on one H100.", "HSE06 in our DFT code: both charges' relaxations, the points of both curves, and the searches for lower electronic states (190 atoms): 167 s on one H100.", "HSE06 relaxation of the perfect supercell, and band edges in the primitive cell, in our DFT code (190 atoms): 22 s on one H200.", "HSE06 electron–phonon couplings with the band edges in our DFT code (190 atoms): 76 s on one H100.", "DD-r²SCAN in our DFT code: both charges' relaxations, the points of both curves, and the searches for lower electronic states (190 atoms): 204 s on one H100.", "DD-r²SCAN relaxation of the perfect supercell, and band edges in the primitive cell, in our DFT code (190 atoms): 14 s on one H200.", "HISS in our DFT code: both charges' relaxations, the points of both curves, and the searches for lower electronic states (190 atoms): 197 s on one H100.", "HISS relaxation of the perfect supercell, and band edges in the primitive cell, in our DFT code (190 atoms): 28 s on one H200.", "r²SCAN in our DFT code: both charges' relaxations, the points of both curves, and the searches for lower electronic states (190 atoms): 730 s on 32 vCPUs (AMD EPYC 9755).", "r²SCAN relaxation of the perfect supercell, and band edges in the primitive cell, in our DFT code (190 atoms): 12 s on 32 vCPUs (AMD EPYC)."]}